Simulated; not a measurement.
{"formula": "GaCl3", "space_group": "C2/m", "property": "relaxed structure and ground state", "method": {"name": "revPBE+D3", "program": "dft", "in_general": "The crystal is relaxed with density functional theory in a plane-wave PAW code, using revPBE+D3, with spin. That is revPBE, a GGA functional, with the D3(BJ) correction for dispersion forces. DFT starts from a learned potential's guess (PET-MAD or PET-OMat) where that lies near the starting structure, and from the starting structure too where the guess goes far. A few collinear magnetic orders are tried wherever a moment survives, and the relaxation keeps the starting symmetry unless such an order lowers it. All this is at 0 K, for perfectly ordered crystals, without zero-point energy, spin–orbit coupling or a Hubbard U."}, "values": {"volume_Å3_per_atom": 29.34, "density_g_per_cm3": 2.49, "formation_energy_eV_per_atom": -1.207, "band_gap_eV": 4.09, "least_direct_gap_eV": 4.12, "magnetic_order": "none"}, "structure": {"cell": {"a": 11.976, "b": 6.884, "c": 6.988, "beta": 125.44}, "sites": [["Ga", "4i", 0.1594, 0, 0.2354], ["Cl", "4g", 0, 0.2398, 0], ["Cl", "4i", 0.188, 0, 0.5682], ["Cl", "4i", 0.3257, 0, 0.2042]], "relaxed_in": "revPBE+D3", "starting_structure": "a measured one from the Crystallography Open Database", "before_relaxation": {"space_group": "C2/m", "cell": {"a": 11.948, "b": 6.855, "c": 7.05, "beta": 125.69}, "sites": [["Ga", "4i", 0.1587, 0, 0.23], ["Cl", "4g", 0, 0.2369, 0], ["Cl", "4i", 0.1924, 0, 0.5591], ["Cl", "4i", 0.3213, 0, 0.1953]]}}, "measured": ["Measured at an unlisted temperature: a = 11.948 Å, b = 6.855 Å, c = 7.050 Å and β = 125.69° (Zeitschrift für Kristallographie 219, 88, 2004; COD 8103997). The relaxed volume is 0.1% larger. In the measured cell, the relaxed fractional coordinates put every atom within 0.11 Å of its measured place."], "notes_on_the_results": {"notes": ["Relaxed GaCl₃: space group C2/m, 8 atoms in the primitive cell, 29.34 Å³ per atom, 2.49 g/cm³", "Neighbours: Ga has 4 Cl (1 at 2.13, 1 at 2.14 and 2 at 2.33 Å) [GaCl₄ tetrahedron, angles 90 to 123°]. Cl1 has 2 Ga at 2.33 Å (90° apart). Cl2 has 1 Ga at 2.14 Å. Cl3 has 1 Ga at 2.13 Å. The shortest Ga–Ga distance is 3.29 Å.", "The strongest bonds, judged by their lengths, form separate Ga₂Cl₆ groups, and the shortest contact between those is Cl–Cl at 3.58 Å.", "Formation energy: −1.207 eV per atom, from α-Ga (space group Cmce) and Cl₂ molecules.", "Magnetism: no moments survive from a start with parallel spins.", "Band gap (revPBE+D3): 4.09 eV, indirect, from a point near k = (0.12, 0, 0.16) to Γ. At their nearest, the two edges' k-points lie 0.23 Å⁻¹ apart. The least direct gap is 4.12 eV, at Γ. Here k is in the reciprocal axes of the conventional cell."]}, "run_times": {"this_calculation": ["revPBE+D3 single point (8 atoms, 48 k-points, spin-polarised): 6 s on 4 vCPUs (AMD EPYC).", "revPBE+D3 relaxation (8 atoms, 48 k-points, 7 steps): 8 s on 4 vCPUs (AMD EPYC).", "revPBE+D3 relaxation (8 atoms, 180 k-points, 2 steps): 4 s on 16 vCPUs (AMD EPYC).", "revPBE+D3 single point with band energies, 3 runs (8 atoms, 48 k-points): from 4 s (bands at 24 k-points) to 9 s (bands at 69 k-points) on 4 vCPUs (AMD EPYC), summing to 17 s.", "s-dftd3, D3 dispersion energies at several volumes (8 atoms): 1 s on 4 vCPUs (AMD EPYC).", "Together these used 3.2 vCPU-minutes."]}}